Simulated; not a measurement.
{"formula": "Co3Ir5", "space_group": "Cmmm", "property": "orbital make-up of the electronic states", "method": {"name": "r²SCAN, with Löwdin's projections of the states", "program": "our DFT code", "known_error": "In our tests on 61 crystals, our DFT code and VASP agreed within 0.05 eV on a centre and 1 point on a share nine times in ten, but another choice of orbitals often changes a share by 10 to 60% of itself, and typically moves a centre by 0.1 eV, or by 0.3 for an early metal's d and 0.7 for a metal's p."}, "notes": ["Our DFT code projects the states on free atoms' orbitals, made orthogonal by Löwdin's method, and our own script averages over energy, so counts and shares are approximate.", "A shell's centre is the mean energy of the middle 80% of its filled states, over all its element's atoms, and its marks are the means around their 10% and 90% points. Its count includes its share of the bonds, so a formally empty shell has one too.", "Energies are from the Fermi level, and states are counted down to −12 eV. A shell may have gaps between its marks, so its centre is a mean and needn't be a level. Weight in a distant band can pull a mark far out, and the centre too.", "Densities of states are of both spins, and are converged to about 5%, except beside narrow peaks and in dips. Those at the Fermi level are averaged over about 0.1 eV, so beside a steep edge they take in its tail.", "The rest of the states lies in shells that aren't named, such as most elements' outer s, or in no orbital, as between the atoms. Most metals' empty p shells aren't projected on, so their neighbours' counts and shares take in part of that weight.", "These states are calculated without spin–orbit coupling, which would split Ir 5d.", "The remaining notes are on the crystal's structure and ground state.", "r²SCAN puts the magnetic metals Cr, Fe and Co too low in energy beside many of their compounds, so one that has been made can seem unstable, most of all where that element is among its competing phases.", "r²SCAN can give a metal moments that are too large, or that the real one lacks, and can choose the wrong order."], "caution": "The crystal's structure or ground state is in some doubt; see the notes after the results.", "values": {"filled_shells": {"Co 3d": {"electrons_per_atom": 7.6, "centre_eV": -2.92, "lower_mark_eV": -5.4, "upper_mark_eV": -0.7}, "Ir 5d": {"electrons_per_atom": 7.9, "centre_eV": -3.66, "lower_mark_eV": -6.4, "upper_mark_eV": -0.8}}, "states_at_the_fermi_level_per_eV_per_atom": 0.89, "mean_states_per_eV_per_atom_in_ranges_from_the_fermi_level": {"−1.5 to 0 eV": 1.15, "−0.3 to 0 eV": 1.02, "0 to 0.3 eV": 0.83, "0 to 1.5 eV": 1.09}, "shares_at_the_fermi_level_percent": {"Ir 5d": 57, "Co 3d": 35, "the rest": 8}, "states_at_the_fermi_level_per_eV_per_atom_of_its_element": {"Co 3d": 0.83, "Ir 5d": 0.81}}, "structure": {"cell": {"a": 7.336, "b": 7.609, "c": 3.774}, "sites": [["Co", "2a", 0, 0, 0], ["Co", "4j", 0, 0.256, 0.5], ["Ir", "2b", 0.5, 0, 0], ["Ir", "4e", 0.25, 0.25, 0], ["Ir", "4h", 0.2423, 0, 0.5]], "relaxed_in": "r²SCAN", "starting_structure": "a calculated one from the Alexandria database"}, "ground_state": {"method": "r²SCAN", "program": "our DFT code", "energy_above_hull_meV_per_atom": 61, "magnetic_order": "antiferromagnetic"}, "notes_on_the_results": {"notes": ["Within 1.5 eV of the Fermi level the density of states, per eV and atom and averaged over about 0.1 eV, is highest (1.41) at +0.95 eV. Within 1.5 eV of the Fermi level it is lowest (0.60) at the upper end of that range.", "The remaining notes are on the crystal's structure and ground state.", "Another structure of this formula, one from Alexandria in space group C2/c, lies 18 meV per atom below the crystal.", "In its magnetic order, a distortion shifts atoms by up to 0.02 Å, which is averaged out in the structure that is given."]}, "run_times": {"this_property": ["Our DFT code, r²SCAN single point with density of states (16 atoms, 7×7×7 k-mesh, 13×13×13 k-mesh for the density of states, spin-polarised): 4.5 min on 16 vCPUs (AMD EPYC)."]}}